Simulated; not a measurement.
{"material": "amorphous Hf₇₄Ta₁₈Ge₈ oxide", "nominal_atomic_percent": {"Ge": 2.59, "Hf": 23.95, "O": 67.64, "Ta": 5.83}, "how_its_cells_were_made": "The learned potential PET-MAD-S 1.6 cooled 6 melts of about 101 atoms (starting temperature 4000 to 4500 K) at 89 to 98 K/ps, with its pressure corrected to DFT's, to 45% of their starting temperature, and then to 300 K in a few ps. VASP, in r²SCAN+rVV10 without spin, then relaxed each glass's atoms and volume at 0 K. Springs kept the hot anions from pairing. So fast a quench leaves more disorder than a real glass has, and the composition may really crystallise or unmix.", "cell": "Number 5 of 6. One cell's values scatter about the glass's.", "atoms_in_the_cell": {"Ge": 3, "Hf": 24, "O": 69, "Ta": 6}, "structure": {"method": "A learned potential's quench, last relaxed in r²SCAN+rVV10 by our DFT code.", "cubic_cell_side_angstrom": 10.891, "positions_angstrom": {"Ge": [[1.59, 9.63, 5.52], [9.06, 9.14, 0.31], [7.92, 0.56, 5.18]], "Hf": [[7.25, 1.49, 10.25], [3.03, 9.55, 2.99], [8.06, 6.0, 9.55], [8.52, 3.71, 7.0], [9.1, 8.45, 6.34], [5.59, 2.45, 5.77], [4.3, 4.5, 3.37], [3.7, 7.72, 7.82], [7.77, 4.74, 3.76], [2.09, 3.85, 0.34], [10.02, 6.13, 1.47], [1.04, 1.76, 7.46], [0.59, 5.76, 8.24], [4.65, 6.62, 0.54], [6.18, 6.16, 6.35], [9.96, 3.15, 10.05], [5.13, 4.47, 9.01], [0.2, 3.99, 4.88], [10.26, 9.41, 3.3], [9.87, 1.86, 2.44], [5.35, 9.96, 5.47], [4.41, 0.92, 8.63], [0.84, 0.52, 0.12], [1.68, 6.35, 2.96]], "O": [[7.76, 10.18, 10.55], [10.87, 8.83, 5.24], [9.83, 9.74, 7.81], [7.03, 4.81, 8.07], [8.68, 8.45, 4.3], [7.78, 1.94, 6.26], [5.76, 9.12, 3.69], [1.95, 3.02, 6.1], [3.74, 4.82, 10.43], [9.14, 4.86, 0.09], [5.2, 8.19, 6.44], [0.8, 7.29, 9.56], [6.09, 4.4, 2.77], [4.46, 9.57, 8.61], [7.54, 7.95, 8.85], [2.77, 1.84, 8.39], [3.52, 5.89, 2.08], [10.53, 0.01, 1.73], [9.19, 4.61, 5.32], [6.26, 5.62, 10.4], [6.05, 1.83, 0.98], [4.32, 5.62, 5.27], [8.32, 2.63, 8.96], [9.57, 4.94, 8.48], [4.13, 0.39, 2.71], [2.59, 1.79, 0.16], [1.92, 10.01, 9.51], [6.72, 4.2, 5.61], [3.62, 8.33, 1.41], [4.22, 2.9, 4.56], [5.47, 8.6, 10.71], [6.28, 0.84, 4.53], [4.88, 0.77, 6.7], [0.33, 2.46, 3.67], [6.13, 7.18, 1.73], [3.55, 3.24, 1.88], [10.38, 2.91, 6.78], [9.2, 0.38, 4.01], [8.54, 9.09, 1.98], [3.42, 7.56, 9.87], [1.28, 10.22, 3.74], [1.08, 5.41, 1.11], [0.32, 2.6, 0.86], [9.05, 7.39, 10.87], [2.72, 5.82, 7.78], [6.52, 0.26, 8.73], [2.22, 4.81, 4.23], [4.46, 0.14, 10.65], [0.96, 4.1, 9.52], [10.52, 9.66, 10.38], [7.97, 6.87, 6.61], [8.4, 6.26, 2.59], [7.51, 9.97, 6.11], [5.12, 6.35, 8.1], [6.64, 6.59, 4.38], [3.37, 9.93, 5.12], [0.12, 1.45, 9.31], [1.11, 0.1, 6.51], [2.23, 10.22, 1.11], [8.49, 3.07, 3.07], [1.94, 8.62, 7.13], [10.45, 7.39, 7.51], [10.77, 5.37, 3.33], [0.14, 7.8, 2.24], [0.96, 5.35, 6.29], [5.5, 2.49, 9.38], [8.87, 1.89, 0.45], [2.43, 7.86, 3.94], [4.45, 3.74, 7.16]], "Ta": [[0.42, 8.88, 8.58], [2.89, 4.66, 6.18], [4.24, 1.53, 1.3], [7.12, 7.89, 3.11], [6.44, 9.33, 9.33], [3.42, 9.37, 10.65]]}}, "density": {"method": "The volume that VASP's r²SCAN+rVV10 gave after the learned potential's quench.", "known_error": "It was 4% from the measured density (root mean square) in 45 oxide glasses and dense films.", "g_per_cm3": 8.6}, "thermal_conductivity": {"method": "Calculated by the harmonic theory of Allen and Feldman, in r²SCAN+rVV10 without spin, by our plane-wave PAW DFT code. That relaxed the cell's atoms again at its volume, to 0.003 eV/Å, and found its force constants by perturbation theory, at 500 eV and Γ. They were interpolated to 4×4×4 wavevectors, with the long-ranged forces of the Born charges. A mode's diffusivity sums its couplings to the others by the heat flux, and we gave that sum's delta function a Gaussian's standard deviation of 1.1 meV, which is four spacings of the lower half of the modes. The modes have Bose–Einstein statistics, and the structure is frozen at every temperature. Anharmonicity, the long free paths of sound waves, any electrons' heat and a film's interfaces are left out.", "known_error": "It usually reads low, and it failed its check on films. For about 55 bulk oxide glasses at room temperature, it gave a median 0.8 of the measured value, and 0.65 to 1.1 for eight in ten. About a quarter of those were measured as diffusivities, which we multiplied by our own heat capacities. For 19 oxide and nitride films the median was 0.8 too, but that range was 0.5 to 1.6, and it predicted the changes between one laboratory's films no better than assuming none. In–Zn and In–Ga–Zn oxides read 0.45 to 0.75, and no oxide of Hf or Zr could be checked. Other temperatures are nearly unchecked, and the cold values can be much lower still, as Si₃N₄'s was at 100 K.", "at_300_k_w_per_m_k": 0.77, "along_x_y_and_z_at_300_k_w_per_m_k": [0.824, 0.74, 0.747], "by_temperature_w_per_m_k": {"100 K": 0.392, "150 K": 0.53, "200 K": 0.635, "250 K": 0.713, "300 K": 0.77, "400 K": 0.844, "500 K": 0.886, "600 K": 0.911}}, "dielectric_response": {"method": "Perturbation theory in r²SCAN+rVV10 by our DFT code, on a shifted 2×2×2 mesh, with the ions' part from the harmonic modes at Γ. One soft mode can dominate that part in a cell.", "known_error": "These weren't themselves checked against measurements. In 356 oxide cells both constants were a median 2% above those of a method in VASP, whose static constant erred by about 25% against measured oxides. That one was 1.6 to 1.8 times too high for five of nine films with much La or Zr, and only 0.4 to 0.6 of the four highest measured constants, those of Nb₂O₅, SrTa₂O₆, LaLuO₃ and a bismuth borate.", "electronic_dielectric_constant": 4.23, "static_dielectric_constant": 17.0, "mean_born_charges_e": {"Ge": 3.88, "Hf": 5.1, "O": -2.42, "Ta": 5.45}}, "run_times": ["r²SCAN+rVV10 relaxation, perturbation theory with a field and Allen–Feldman sums in our DFT code (102 atoms): 980 s on 16 vCPUs (AMD EPYC)."]}